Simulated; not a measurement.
{"formula": "MgFeRh4Zn2", "space_group": "P4/mmm", "property": "magnetic ground state among collinear orders", "method": {"name": "r²SCAN", "program": "dft", "known_error": "On metals of V to Ni other than oxides and halides in our tests, it told rightly whether a magnet has a net moment or is an antiferromagnet in 82 of 96, made strong magnets' net moments 14% too large on average, and gave moments to 13 of 22 that have no magnetic order. Its competing phases and elements may have used any of our builds. Put on one zero, their energies agreed within 0.13 meV per atom in nine of ten, but about one magnetic run in fifty ended in another state."}, "notes": ["The moments are spins alone, and a site's is that within a sphere whose radius is about 0.4 of its atom's shortest bond.", "r²SCAN puts the magnetic metals Cr, Fe and Co too low in energy beside many of their compounds, so one that has been made can seem unstable, most of all where that element is among its competing phases.", "Plain r²SCAN's moments in the antiferromagnetic metals that we tested were about right where the measured ones are large, but 1 to 2 μB too high where those are about 2 μB or less. Plain r²SCAN also gives moments, small or large, to many metals that have no magnetic order."], "caution": "Some of these results are doubtful; see the notes after them.", "values": {"magnetic_order": "antiferromagnetic", "kind_of_order_is_decided_in_this_method": true, "net_moment_μB_per_formula_unit": 0.0, "site_moments_μB": {"Fe": [3.39, -3.39], "Rh": [0.34, -0.34, 0.3, -0.3, 0.0]}, "list_of_orders": [{"order": "the ground state's order (spins opposed in 1/4 of the Fe–Fe pairs at 4.24 Å, half at 6.00 Å and all at 6.03 Å)", "energy_meV_per_magnetic_atom": -27}, {"order": "spins opposed in half of the Fe–Fe pairs at 4.24 Å, all at 6.00 Å and all at 6.03 Å", "energy_meV_per_magnetic_atom": -12.2}, {"order": "spins opposed in none of the Fe–Fe pairs at 4.24 Å, none at 6.00 Å and all at 6.03 Å", "energy_meV_per_magnetic_atom": -10.1}, {"order": "parallel spins", "energy_meV_per_magnetic_atom": 0}, {"order": "spins opposed in all of the Fe–Fe pairs at 4.24 Å, none at 6.00 Å and none at 6.03 Å", "energy_meV_per_magnetic_atom": 65}]}, "structure": {"cell": {"a": 4.252, "c": 6.005}, "sites": [["Mg", "1a", 0, 0, 0], ["Fe", "1d", 0.5, 0.5, 0.5], ["Rh", "4i", 0, 0.5, 0.2581], ["Zn", "1b", 0, 0, 0.5], ["Zn", "1c", 0.5, 0.5, 0]], "relaxed_in": "r²SCAN", "starting_structure": "a calculated one from the Open Quantum Materials Database"}, "ground_state": {"method": "r²SCAN", "program": "dft", "energy_above_hull_meV_per_atom": 6}, "notes_on_the_results": {"notes": ["By their coarse meshes of k-points, the list's energies can be several meV off.", "Spins are opposed in 1/4 of the Fe–Fe pairs at 4.25 Å and in 2/3 at 6.01 Å. The spins form (102) layers 2.5 Å apart, two up and two down.", "This is the lowest state found from eight collinear starts. The list's distances and energies, per Fe, are from rougher runs with fewer k-points, on the structure relaxed from parallel spins. With the two compared states relaxed and with the full k-points, this state lies 31 meV per Fe below parallel spins. The list leaves out further states, from +2.3 up.", "In its magnetic order, a distortion shifts atoms by up to 0.02 Å, which is averaged out in the structure that is given."]}}